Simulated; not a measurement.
{"series": "dissociative adsorption, as the reaction changes (crystal: Ge; face: (001)-2×1; cover of the other sites: none; strain: strained by −1.5% in its plane; at the two atoms of one dimer (bare Ge and bare Ge))", "what_changes": "the reaction", "about": "These values are gathered from the members' own records, and the series may have further members that aren't given here. A pair of members is compared in the methods that have both. The methods disagree on it if two put it in opposite orders, each by more than any stated margin, and it's otherwise too close to tell if one is within that margin. Signs are counted likewise. A percentage is null where the mean size is within the margin. Agreement between methods doesn't show that they're right.", "quantities": [{"quantity": "the barrier from the lowest earlier minimum on the surface to the saddle, in eV", "methods_and_checks": ["Plane-wave PAW DFT on slabs in the DFT code, with no zero-point terms. A learned potential proposed the structures, r²SCAN+rVV10 converged them, and any other method is a single point on those. This sort of step missed our check against measurements. Against 3 measured activation energies of hydrides' and HCl's sticking on Si(001) and Ge(001), with zero-point terms added and the lowest of our mechanisms for each, r²SCAN+rVV10 was off by 0.33 eV on average (98% of their mean size), and too low in each. On the same structures the error was 0.26 eV (77%) in HSE06-D3(BJ), 0.21 eV (62%) in rev-vdW-DF2, 0.19 eV (57%) in RPBE. An apparent activation energy of sticking is only a rough measure of the saddle's energy from the gas. RPBE has no dispersion term, so can put a state that dispersion binds, as it does a large adsorbed molecule, far too high. The methods' agreement is therefore also counted without it."], "members": [{"member": "AsH₃(g) → AsH₂* + H*", "r²SCAN+rVV10": 0.73, "HSE06-D3(BJ)": 0.84, "rev-vdW-DF2": 0.76, "RPBE": 0.75}, {"member": "BH₃(g) → BH₂* + H*", "note": "Its own record lists a doubt. In its lowest product a fragment is also bonded to a further atom of the surface, and other members may have missed such a form.", "r²SCAN+rVV10": 0.13, "HSE06-D3(BJ)": 0.14, "rev-vdW-DF2": 0.19, "RPBE": 0.2}, {"member": "GeH₄(g) → GeH₃* + H*", "r²SCAN+rVV10": 0.65, "HSE06-D3(BJ)": 0.75, "rev-vdW-DF2": 0.7, "RPBE": 0.6}, {"member": "PH₃(g) → PH₂* + H*", "r²SCAN+rVV10": 0.89, "HSE06-D3(BJ)": 1.01, "rev-vdW-DF2": 0.92, "RPBE": 0.91}, {"member": "SiH₂Cl₂(g) → SiHCl₂* + H*", "r²SCAN+rVV10": 0.52, "HSE06-D3(BJ)": 0.61, "rev-vdW-DF2": 0.64, "RPBE": 0.56}, {"member": "SiH₃CH₃(g) → SiH₂CH₃* + H*", "r²SCAN+rVV10": 0.64, "HSE06-D3(BJ)": 0.73, "rev-vdW-DF2": 0.76, "RPBE": 0.64}, {"member": "SiH₄(g) → SiH₃* + H*", "r²SCAN+rVV10": 0.6, "HSE06-D3(BJ)": 0.71, "rev-vdW-DF2": 0.72, "RPBE": 0.58}, {"member": "Si₂H₆(g) → Si₂H₅* + H*", "r²SCAN+rVV10": 0.5, "HSE06-D3(BJ)": 0.66, "rev-vdW-DF2": 0.59, "RPBE": 0.38}], "agreement": {"margin": 0.03, "all methods but RPBE": {"on_each_member's_sign": {"agree": 8, "disagree": 0}, "on_each_pair's_order": {"agree": 23, "disagree": 1, "too_close_to_tell": 4}}, "all methods": {"on_each_member's_sign": {"agree": 8, "disagree": 0}, "on_each_pair's_order": {"agree": 22, "disagree": 1, "too_close_to_tell": 5}}, "HSE06-D3(BJ) against r²SCAN+rVV10": {"on_each_member's_sign": {"agree": 8, "disagree": 0}, "on_each_pair's_order": {"agree": 25, "disagree": 0, "too_close_to_tell": 3}, "mean_difference": 0.0987, "mean_absolute_difference_as_percent_of_the_mean_size": 17.0, "mean_absolute_difference_in_changes_between_members_as_percent_of_their_mean_size": 18.4}, "rev-vdW-DF2 against r²SCAN+rVV10": {"on_each_member's_sign": {"agree": 8, "disagree": 0}, "on_each_pair's_order": {"agree": 24, "disagree": 0, "too_close_to_tell": 4}, "mean_difference": 0.0775, "mean_absolute_difference_as_percent_of_the_mean_size": 13.3, "mean_absolute_difference_in_changes_between_members_as_percent_of_their_mean_size": 19.1}, "RPBE against r²SCAN+rVV10": {"on_each_member's_sign": {"agree": 8, "disagree": 0}, "on_each_pair's_order": {"agree": 24, "disagree": 0, "too_close_to_tell": 4}, "mean_difference": -0.005, "mean_absolute_difference_as_percent_of_the_mean_size": 7.3, "mean_absolute_difference_in_changes_between_members_as_percent_of_their_mean_size": 27.8}}}, {"quantity": "the largest rise on the whole way from the reactants to the products, any desorption included, in eV", "methods_and_checks": ["Plane-wave PAW DFT on slabs in the DFT code, with no zero-point terms. A learned potential proposed the structures, r²SCAN+rVV10 converged them, and any other method is a single point on those. This sort of step missed our check against measurements. Against 3 measured activation energies of hydrides' and HCl's sticking on Si(001) and Ge(001), with zero-point terms added and the lowest of our mechanisms for each, r²SCAN+rVV10 was off by 0.33 eV on average (98% of their mean size), and too low in each. On the same structures the error was 0.26 eV (77%) in HSE06-D3(BJ), 0.21 eV (62%) in rev-vdW-DF2, 0.19 eV (57%) in RPBE. An apparent activation energy of sticking is only a rough measure of the saddle's energy from the gas. RPBE has no dispersion term, so can put a state that dispersion binds, as it does a large adsorbed molecule, far too high. The methods' agreement is therefore also counted without it."], "members": [{"member": "AsH₃(g) → AsH₂* + H*", "r²SCAN+rVV10": 0.73, "HSE06-D3(BJ)": 0.84, "rev-vdW-DF2": 0.76, "RPBE": 0.75}, {"member": "BH₃(g) → BH₂* + H*", "note": "Its own record lists a doubt. In its lowest product a fragment is also bonded to a further atom of the surface, and other members may have missed such a form.", "r²SCAN+rVV10": 0.13, "HSE06-D3(BJ)": 0.14, "rev-vdW-DF2": 0.19, "RPBE": 0.2}, {"member": "GeH₄(g) → GeH₃* + H*", "r²SCAN+rVV10": 0.65, "HSE06-D3(BJ)": 0.75, "rev-vdW-DF2": 0.7, "RPBE": 0.79}, {"member": "PH₃(g) → PH₂* + H*", "r²SCAN+rVV10": 0.89, "HSE06-D3(BJ)": 1.01, "rev-vdW-DF2": 0.92, "RPBE": 0.91}, {"member": "SiH₂Cl₂(g) → SiHCl₂* + H*", "r²SCAN+rVV10": 0.52, "HSE06-D3(BJ)": 0.61, "rev-vdW-DF2": 0.64, "RPBE": 0.8}, {"member": "SiH₃CH₃(g) → SiH₂CH₃* + H*", "r²SCAN+rVV10": 0.64, "HSE06-D3(BJ)": 0.73, "rev-vdW-DF2": 0.76, "RPBE": 0.84}, {"member": "SiH₄(g) → SiH₃* + H*", "r²SCAN+rVV10": 0.6, "HSE06-D3(BJ)": 0.71, "rev-vdW-DF2": 0.72, "RPBE": 0.81}, {"member": "Si₂H₆(g) → Si₂H₅* + H*", "r²SCAN+rVV10": 0.5, "HSE06-D3(BJ)": 0.66, "rev-vdW-DF2": 0.59, "RPBE": 0.81}], "agreement": {"margin": 0.03, "all methods but RPBE": {"on_each_member's_sign": {"agree": 8, "disagree": 0}, "on_each_pair's_order": {"agree": 23, "disagree": 1, "too_close_to_tell": 4}}, "all methods": {"on_each_member's_sign": {"agree": 8, "disagree": 0}, "on_each_pair's_order": {"agree": 14, "disagree": 6, "too_close_to_tell": 8}}, "HSE06-D3(BJ) against r²SCAN+rVV10": {"on_each_member's_sign": {"agree": 8, "disagree": 0}, "on_each_pair's_order": {"agree": 25, "disagree": 0, "too_close_to_tell": 3}, "mean_difference": 0.0987, "mean_absolute_difference_as_percent_of_the_mean_size": 17.0, "mean_absolute_difference_in_changes_between_members_as_percent_of_their_mean_size": 18.4}, "rev-vdW-DF2 against r²SCAN+rVV10": {"on_each_member's_sign": {"agree": 8, "disagree": 0}, "on_each_pair's_order": {"agree": 24, "disagree": 0, "too_close_to_tell": 4}, "mean_difference": 0.0775, "mean_absolute_difference_as_percent_of_the_mean_size": 13.3, "mean_absolute_difference_in_changes_between_members_as_percent_of_their_mean_size": 19.1}, "RPBE against r²SCAN+rVV10": {"on_each_member's_sign": {"agree": 8, "disagree": 0}, "on_each_pair's_order": {"agree": 14, "disagree": 5, "too_close_to_tell": 9}, "mean_difference": 0.156, "mean_absolute_difference_as_percent_of_the_mean_size": 26.8, "mean_absolute_difference_in_changes_between_members_as_percent_of_their_mean_size": 55.2}}}, {"quantity": "the saddle's energy from the gas, in eV", "methods_and_checks": ["Plane-wave PAW DFT on slabs in the DFT code, with no zero-point terms. A learned potential proposed the structures, r²SCAN+rVV10 converged them, and any other method is a single point on those. This sort of step missed our check against measurements. Against 3 measured activation energies of hydrides' and HCl's sticking on Si(001) and Ge(001), with zero-point terms added and the lowest of our mechanisms for each, r²SCAN+rVV10 was off by 0.33 eV on average (98% of their mean size), and too low in each. On the same structures the error was 0.26 eV (77%) in HSE06-D3(BJ), 0.21 eV (62%) in rev-vdW-DF2, 0.19 eV (57%) in RPBE. An apparent activation energy of sticking is only a rough measure of the saddle's energy from the gas. RPBE has no dispersion term, so can put a state that dispersion binds, as it does a large adsorbed molecule, far too high. The methods' agreement is therefore also counted without it."], "members": [{"member": "AsH₃(g) → AsH₂* + H*", "r²SCAN+rVV10": -0.09, "HSE06-D3(BJ)": -0.15, "rev-vdW-DF2": 0.14, "RPBE": 0.56}, {"member": "BH₃(g) → BH₂* + H*", "note": "Its own record lists a doubt. In its lowest product a fragment is also bonded to a further atom of the surface, and other members may have missed such a form.", "r²SCAN+rVV10": -1.33, "HSE06-D3(BJ)": -1.29, "rev-vdW-DF2": -0.98, "RPBE": -0.65}, {"member": "GeH₄(g) → GeH₃* + H*", "r²SCAN+rVV10": 0.26, "HSE06-D3(BJ)": 0.25, "rev-vdW-DF2": 0.41, "RPBE": 0.79}, {"member": "PH₃(g) → PH₂* + H*", "r²SCAN+rVV10": -0.16, "HSE06-D3(BJ)": -0.14, "rev-vdW-DF2": 0.09, "RPBE": 0.52}, {"member": "SiH₂Cl₂(g) → SiHCl₂* + H*", "r²SCAN+rVV10": 0.09, "HSE06-D3(BJ)": 0.02, "rev-vdW-DF2": 0.26, "RPBE": 0.8}, {"member": "SiH₃CH₃(g) → SiH₂CH₃* + H*", "r²SCAN+rVV10": 0.13, "HSE06-D3(BJ)": 0.11, "rev-vdW-DF2": 0.35, "RPBE": 0.84}, {"member": "SiH₄(g) → SiH₃* + H*", "r²SCAN+rVV10": 0.23, "HSE06-D3(BJ)": 0.24, "rev-vdW-DF2": 0.44, "RPBE": 0.81}, {"member": "Si₂H₆(g) → Si₂H₅* + H*", "r²SCAN+rVV10": -0.03, "HSE06-D3(BJ)": -0.11, "rev-vdW-DF2": 0.18, "RPBE": 0.81}], "agreement": {"margin": 0.03, "all methods but RPBE": {"on_each_member's_sign": {"agree": 4, "disagree": 3, "too_close_to_tell": 1}, "on_each_pair's_order": {"agree": 25, "disagree": 0, "too_close_to_tell": 3}}, "all methods": {"on_each_member's_sign": {"agree": 4, "disagree": 3, "too_close_to_tell": 1}, "on_each_pair's_order": {"agree": 17, "disagree": 1, "too_close_to_tell": 10}}, "HSE06-D3(BJ) against r²SCAN+rVV10": {"on_each_member's_sign": {"agree": 6, "disagree": 0, "too_close_to_tell": 2}, "on_each_pair's_order": {"agree": 25, "disagree": 0, "too_close_to_tell": 3}, "mean_difference": -0.0212, "mean_absolute_difference_as_percent_of_the_mean_size": 13.4, "mean_absolute_difference_in_changes_between_members_as_percent_of_their_mean_size": 10.9}, "rev-vdW-DF2 against r²SCAN+rVV10": {"on_each_member's_sign": {"agree": 5, "disagree": 2, "too_close_to_tell": 1}, "on_each_pair's_order": {"agree": 27, "disagree": 0, "too_close_to_tell": 1}, "mean_difference": 0.224, "mean_absolute_difference_as_percent_of_the_mean_size": 77.2, "mean_absolute_difference_in_changes_between_members_as_percent_of_their_mean_size": 13.5}, "RPBE against r²SCAN+rVV10": {"on_each_member's_sign": {"agree": 5, "disagree": 2, "too_close_to_tell": 1}, "on_each_pair's_order": {"agree": 19, "disagree": 1, "too_close_to_tell": 8}, "mean_difference": 0.673, "mean_absolute_difference_as_percent_of_the_mean_size": 231.9, "mean_absolute_difference_in_changes_between_members_as_percent_of_their_mean_size": 21.6}}}, {"quantity": "the adsorption energy, in eV", "methods_and_checks": ["Plane-wave PAW DFT on slabs in the DFT code, with no zero-point terms. A learned potential proposed the structures, r²SCAN+rVV10 converged them, and any other method is a single point on those. This sort of step missed our check against measurements. Against 3 measured activation energies of hydrides' and HCl's sticking on Si(001) and Ge(001), with zero-point terms added and the lowest of our mechanisms for each, r²SCAN+rVV10 was off by 0.33 eV on average (98% of their mean size), and too low in each. On the same structures the error was 0.26 eV (77%) in HSE06-D3(BJ), 0.21 eV (62%) in rev-vdW-DF2, 0.19 eV (57%) in RPBE. An apparent activation energy of sticking is only a rough measure of the saddle's energy from the gas. RPBE has no dispersion term, so can put a state that dispersion binds, as it does a large adsorbed molecule, far too high. The methods' agreement is therefore also counted without it."], "members": [{"member": "AsH₃(g) → AsH₂* + H*", "r²SCAN+rVV10": -0.82, "HSE06-D3(BJ)": -0.99, "rev-vdW-DF2": -0.62, "RPBE": -0.18}, {"member": "BH₃(g) → BH₂* + H*", "note": "Its own record lists a doubt. In its lowest product a fragment is also bonded to a further atom of the surface, and other members may have missed such a form.", "r²SCAN+rVV10": -1.46, "HSE06-D3(BJ)": -1.43, "rev-vdW-DF2": -1.17, "RPBE": -0.85}, {"member": "GeH₄(g) → GeH₃* + H*", "r²SCAN+rVV10": -0.39, "HSE06-D3(BJ)": -0.5, "rev-vdW-DF2": -0.3, "RPBE": 0.19}, {"member": "PH₃(g) → PH₂* + H*", "r²SCAN+rVV10": -1.05, "HSE06-D3(BJ)": -1.15, "rev-vdW-DF2": -0.83, "RPBE": -0.39}, {"member": "SiH₂Cl₂(g) → SiHCl₂* + H*", "r²SCAN+rVV10": -0.43, "HSE06-D3(BJ)": -0.59, "rev-vdW-DF2": -0.38, "RPBE": 0.24}, {"member": "SiH₃CH₃(g) → SiH₂CH₃* + H*", "r²SCAN+rVV10": -0.52, "HSE06-D3(BJ)": -0.63, "rev-vdW-DF2": -0.4, "RPBE": 0.19}, {"member": "SiH₄(g) → SiH₃* + H*", "r²SCAN+rVV10": -0.36, "HSE06-D3(BJ)": -0.47, "rev-vdW-DF2": -0.27, "RPBE": 0.23}, {"member": "Si₂H₆(g) → Si₂H₅* + H*", "r²SCAN+rVV10": -0.53, "HSE06-D3(BJ)": -0.76, "rev-vdW-DF2": -0.41, "RPBE": 0.43}], "agreement": {"margin": 0.03, "all methods but RPBE": {"on_each_member's_sign": {"agree": 8, "disagree": 0}, "on_each_pair's_order": {"agree": 24, "disagree": 0, "too_close_to_tell": 4}}, "all methods": {"on_each_member's_sign": {"agree": 3, "disagree": 5}, "on_each_pair's_order": {"agree": 19, "disagree": 5, "too_close_to_tell": 4}}, "HSE06-D3(BJ) against r²SCAN+rVV10": {"on_each_member's_sign": {"agree": 8, "disagree": 0}, "on_each_pair's_order": {"agree": 26, "disagree": 0, "too_close_to_tell": 2}, "mean_difference": -0.12, "mean_absolute_difference_as_percent_of_the_mean_size": 18.3, "mean_absolute_difference_in_changes_between_members_as_percent_of_their_mean_size": 19.0}, "rev-vdW-DF2 against r²SCAN+rVV10": {"on_each_member's_sign": {"agree": 8, "disagree": 0}, "on_each_pair's_order": {"agree": 24, "disagree": 0, "too_close_to_tell": 4}, "mean_difference": 0.148, "mean_absolute_difference_as_percent_of_the_mean_size": 21.2, "mean_absolute_difference_in_changes_between_members_as_percent_of_their_mean_size": 21.8}, "RPBE against r²SCAN+rVV10": {"on_each_member's_sign": {"agree": 3, "disagree": 5}, "on_each_pair's_order": {"agree": 20, "disagree": 4, "too_close_to_tell": 4}, "mean_difference": 0.677, "mean_absolute_difference_as_percent_of_the_mean_size": 97.5, "mean_absolute_difference_in_changes_between_members_as_percent_of_their_mean_size": 28.4}}}, {"quantity": "the reaction energy, in eV", "methods_and_checks": ["Plane-wave PAW DFT on slabs in the DFT code, with no zero-point terms. A learned potential proposed the structures, r²SCAN+rVV10 converged them, and any other method is a single point on those. This sort of step missed our check against measurements. Against 3 measured activation energies of hydrides' and HCl's sticking on Si(001) and Ge(001), with zero-point terms added and the lowest of our mechanisms for each, r²SCAN+rVV10 was off by 0.33 eV on average (98% of their mean size), and too low in each. On the same structures the error was 0.26 eV (77%) in HSE06-D3(BJ), 0.21 eV (62%) in rev-vdW-DF2, 0.19 eV (57%) in RPBE. An apparent activation energy of sticking is only a rough measure of the saddle's energy from the gas. RPBE has no dispersion term, so can put a state that dispersion binds, as it does a large adsorbed molecule, far too high. The methods' agreement is therefore also counted without it."], "members": [{"member": "AsH₃(g) → AsH₂* + H*", "r²SCAN+rVV10": -1.75, "HSE06-D3(BJ)": -1.83, "rev-vdW-DF2": -1.37, "RPBE": -0.97}, {"member": "BH₃(g) → BH₂* + H*", "note": "Its own record lists a doubt. In its lowest product a fragment is also bonded to a further atom of the surface, and other members may have missed such a form.", "r²SCAN+rVV10": -1.66, "HSE06-D3(BJ)": -1.63, "rev-vdW-DF2": -1.33, "RPBE": -0.95}, {"member": "GeH₄(g) → GeH₃* + H*", "r²SCAN+rVV10": -1.66, "HSE06-D3(BJ)": -1.73, "rev-vdW-DF2": -1.3, "RPBE": -0.93}, {"member": "PH₃(g) → PH₂* + H*", "r²SCAN+rVV10": -1.56, "HSE06-D3(BJ)": -1.61, "rev-vdW-DF2": -1.18, "RPBE": -0.8}, {"member": "SiH₂Cl₂(g) → SiHCl₂* + H*", "note": "In RPBE another of its products lies lower.", "r²SCAN+rVV10": -1.76, "HSE06-D3(BJ)": -1.9, "rev-vdW-DF2": -1.39, "RPBE": -0.74}, {"member": "SiH₃CH₃(g) → SiH₂CH₃* + H*", "r²SCAN+rVV10": -1.65, "HSE06-D3(BJ)": -1.74, "rev-vdW-DF2": -1.26, "RPBE": -0.74}, {"member": "SiH₄(g) → SiH₃* + H*", "r²SCAN+rVV10": -1.48, "HSE06-D3(BJ)": -1.54, "rev-vdW-DF2": -1.1, "RPBE": -0.77}, {"member": "Si₂H₆(g) → Si₂H₅* + H*", "r²SCAN+rVV10": -1.78, "HSE06-D3(BJ)": -1.94, "rev-vdW-DF2": -1.36, "RPBE": -0.68}], "agreement": {"margin": 0.03, "all methods but RPBE": {"on_each_member's_sign": {"agree": 8, "disagree": 0}, "on_each_pair's_order": {"agree": 20, "disagree": 1, "too_close_to_tell": 7}}, "all methods": {"on_each_member's_sign": {"agree": 8, "disagree": 0}, "on_each_pair's_order": {"agree": 7, "disagree": 13, "too_close_to_tell": 8}}, "HSE06-D3(BJ) against r²SCAN+rVV10": {"on_each_member's_sign": {"agree": 8, "disagree": 0}, "on_each_pair's_order": {"agree": 21, "disagree": 0, "too_close_to_tell": 7}, "mean_difference": -0.0775, "mean_absolute_difference_as_percent_of_the_mean_size": 5.1, "mean_absolute_difference_in_changes_between_members_as_percent_of_their_mean_size": 55.3}, "rev-vdW-DF2 against r²SCAN+rVV10": {"on_each_member's_sign": {"agree": 8, "disagree": 0}, "on_each_pair's_order": {"agree": 21, "disagree": 0, "too_close_to_tell": 7}, "mean_difference": 0.376, "mean_absolute_difference_as_percent_of_the_mean_size": 22.6, "mean_absolute_difference_in_changes_between_members_as_percent_of_their_mean_size": 23.8}, "RPBE against r²SCAN+rVV10": {"on_each_member's_sign": {"agree": 8, "disagree": 0}, "on_each_pair's_order": {"agree": 8, "disagree": 9, "too_close_to_tell": 11}, "mean_difference": 0.84, "mean_absolute_difference_as_percent_of_the_mean_size": 50.5, "mean_absolute_difference_in_changes_between_members_as_percent_of_their_mean_size": 142.4}}}]}